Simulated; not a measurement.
{"fragment": "CH3CCH2", "formula": "C3H5", "covered_by": "Si*, 15 in the cell, or 13.0 a nm²", "face": "NiSi(111)", "about": "Part of a network of reactions for the thermal atomic layer deposition of NiSi on itself. The slab was cut from the crystal at rev-vdW-DF2's lattice (a = 5.156, b = 3.364, c = 5.600 Å), and is 8.2 Å thick, with its lowest 57% of atoms held and Ni and Si outermost. In rev-vdW-DF2 it had the lowest surface energy, by only 1 to 3%, of 39 endings of 9 low-index faces that aren't polar, each in its smallest cell, at chemical potentials midway between those of the film's equilibria with its two neighbouring solids. In rev-vdW-DF2's tests of this slab with Cl, CO and an adatom, a finer k-mesh than the energies' moved an energy of adsorption by up to 0.01 eV (0.8%), a wider cell (where the site was the same) by 0.009 eV (0.7%), and more held layers by 0.03 eV (2.3%), where the percentages are of those energies' mean size.", "method": "Plane-wave PAW DFT in our DFT code. rev-vdW-DF2 made the structures and vibrations, from starts that learned potentials proposed, and r²SCAN+rVV10, optB88-vdW and RPBE are single points on those structures. optB88-vdW is close kin to rev-vdW-DF2, so their agreement shows little. RPBE has no dispersion, so it binds large fragments too weakly, to the slab and to each other. A star marks what is adsorbed. Energies are electronic, with no zero-point energy unless they say so. PET-MAD ran with D3 dispersion. The slab is Ni42Si48, with its lowest 51 atoms held, in a cell of 1.16 nm² by 27.5 Å, with a dipole correction. Its k-mesh is 2×2 shifted for structures and 3×3 shifted for energies, which are extrapolated from a Gaussian smearing of 0.2 eV. Each energy had a search for lower electronic states. rev-vdW-DF2's also tested for a magnet, and the other methods have spin only where it found one. In a bond or a structure the slab's atoms are marked (s) and the layer's (l), and z is from the slab's highest atom under the layer alone. Atoms count as bonded within 1.22 times the sum of their covalent radii plus 0.1 Å, and hollows of different stacking aren't told apart. Wavenumbers are with the slab held still, so by the reduced mass the stretch of a bond to one of its atoms is too low, by up to about half where that atom is much the lighter. The layer is held still too, so the stretch of a heavy atom's bond to one of its light atoms can be several times too low. The layer serves as the surface. Its atoms stay near their places in the lowest arrangement found in which all touch the slab, and none of the slab's moves by over about 1.8 Å. Each energy is taken against that layer alone. Whatever the equation names is added to the whole layer. Whether such a layer would form, or last at a process's temperature, isn't tested here.", "the_layer_alone_in_rev-vdW-DF2": {"copies_by_their_bonds": {"Si to 2 Si": 6, "Si to 2 Ni and 1 Si": 3, "Si to 1 Ni and 2 Si": 3, "Si to 1 Ni and 1 Si": 3}, "contacts_of_bonding_length_between_copies": {"Si–Si": 21}}, "known_errors": ["Against 9 binding energies of H, O and small molecules on Ru, Rh and Ir, derived from measurements, the mean absolute error was 0.33 eV (29% of the mean size) in rev-vdW-DF2, 0.49 (43%) in r²SCAN+rVV10, 0.33 (29%) in optB88-vdW and 0.29 (25%) in RPBE. In rev-vdW-DF2, all of them were too strong. RPBE's error is mostly that of NH₃ and two alkanes, which it binds too weakly or not at all. In rev-vdW-DF2, 7 differences between them of over 0.2 eV (0.61 on average) were 25% off, and 100% had the right sign. So rev-vdW-DF2 missed our pass mark (0.2 eV and 25%, with differences under 50% off and 85% right in sign). Trends between faces are barely tested. No measured case had a halogen, a precursor or a large ligand, or was on Mo or a compound.", "That check is of clean faces. Among spectators only two values were checked, water's binding among O on Ru and CO's barrier to burning among O on Rh (with 0.44 of a layer, against the measured 0.5), and the mean absolute error was 0.18 eV (20% of the mean size) in rev-vdW-DF2, 0.33 (37%) in r²SCAN+rVV10, 0.18 (21%) in optB88-vdW and 0.27 (30%) in RPBE. These are too few for a pass.", "A lower arrangement may exist. A fragment that is no step's reactant has seldom had such a start.", "Of 161 random states and tops on covered faces, a search twice as long from another seed found one lower by over 0.1 eV for 29 (18%), by 1.12 eV at most, and only a higher one for 25. It found one for 1 of the 2 that had none.", "In 14 random cases with no spin in the narrower cells, VASP's r²SCAN+rVV10 gave the saddles' heights over their two ends within 0.008 eV of this program's on average (1.0% of their mean size), and 0.04 eV at worst."], "search": "The learned potential PET-MAD relaxed 112 starts, and then 64 changes to the lowest. Another learned potential relaxed the lowest again, with more starts. DFT relaxed 2 of the proposed structures.", "reaction": "3 CH4(g) → CH3CCH2* + 3.5 H2(g)", "its_energy_eV": {"covered": {"rev-vdW-DF2": 1.56, "r²SCAN+rVV10": 1.78, "optB88-vdW": 1.5, "RPBE": 2.67, "range": "1.17 eV, 62% of their mean size (0.28 eV without RPBE)", "signs": "agree"}, "clean": {"rev-vdW-DF2": 1.35, "r²SCAN+rVV10": 1.45, "optB88-vdW": 1.35, "RPBE": 2.37}}, "rise_from_the_clean_face_eV": {"rev-vdW-DF2": 0.2, "r²SCAN+rVV10": 0.33, "optB88-vdW": 0.15, "RPBE": 0.3, "range": "0.18 eV, 73% of their mean size (0.18 eV without RPBE)", "signs": "agree"}, "in_rev-vdW-DF2": {"bonded": "C to 1 Si; C to 2 Si", "bonded_on_the_clean_face": "C to 1 Si; C to 2 Si", "bonds_to_the_slab_Å": {"C1–Si(l)": [1.92], "C4–Si(l)": [1.93, 1.93]}, "own_bonds_Å": {"C1–H2": 1.11, "C1–H3": 1.11, "C1–C4": 1.55, "C4–C5": 1.54, "C5–H6": 1.1, "C5–H7": 1.1, "C5–H8": 1.1}, "bader_charge_e": -1.84, "bader_charges_e": {"C1": -0.63, "H2": 0.01, "H3": 0.01, "C4": -1.25, "C5": 0.02, "H6": 0.0, "H7": -0.0, "H8": 0.0}, "work_function_eV": {"the_layer_alone": 4.43, "with_it": 4.07}, "structure_Å": "C1 0.00 0.00 3.34; H2 0.04 1.05 3.70; H3 -0.32 -0.61 4.20; C4 1.43 -0.45 2.92; C5 2.30 -0.58 4.18; H6 1.88 -1.34 4.86; H7 3.34 -0.88 3.95; H8 2.34 0.38 4.72; Si(l) -1.34 -0.13 1.97; Si(l) 1.61 -2.02 1.81; Si(l) 2.35 0.67 1.65"}, "run_times": ["a search for a fragment's layers with the learned potential PET-MAD (111 atoms): 1,681 s on 16 vCPUs (AMD EPYC).", "anneals by molecular dynamics, and relaxations with a learned potential, and not DFT (105 atoms): 44 s on one shared H100.", "relaxations with a learned potential, and not DFT, 2 runs (105 to 113 atoms): 4 to 31 s each on one shared H100.", "rev-vdW-DF2 relaxation of a slab in our DFT code, 6 runs (105 to 113 atoms): 53 to 196 s each on 16 vCPUs (AMD EPYC).", "rev-vdW-DF2 single point on a slab in our DFT code, with a search for lower electronic states, 4 runs (105 to 113 atoms): 46 to 1,110 s each on 16 vCPUs (AMD EPYC, Intel Xeon).", "a search for a fragment's poses with the learned potential PET-MAD (113 atoms): 628 s on 16 vCPUs (Intel Xeon).", "r²SCAN+rVV10 single point on a slab in our DFT code, with a search for lower electronic states, 2 runs (105 to 113 atoms): 355 to 405 s each on 16 vCPUs (Intel Xeon).", "optB88-vdW single point on a slab in our DFT code, with a search for lower electronic states, 2 runs (105 to 113 atoms): 74 to 111 s each on 16 vCPUs (AMD EPYC, Intel Xeon).", "RPBE single point on a slab in our DFT code, with a search for lower electronic states, 2 runs (105 to 113 atoms): 49 to 66 s each on 16 vCPUs (AMD EPYC, Intel Xeon).", "rev-vdW-DF2 force constants of an adsorbate by finite differences in our DFT code, 2 runs (113 atoms): 506 to 928 s each on 16 vCPUs (AMD EPYC, Intel Xeon)."]}